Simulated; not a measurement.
{"formula": "Co(BF4)2", "space_group": "C2/c", "property": "infrared spectrum", "method": {"name": "r²SCAN+U+rVV10 (U = 2.3 eV on Co), from the harmonic vibrations at Γ and the Born charges, with those charges from Berry phases, and with the electronic permittivity in HSE06", "program": "dft", "known_error": "In our tests of r²SCAN on 200 measured infrared and Raman lines of 41 crystals, half of the frequencies were within 1.6% and nine in ten within 7%, soft ones worst, but no intensity was compared with a measurement; none of those tests was on a magnet."}, "notes": ["In our tests HSE06's electronic permittivity was 5% below the measured one in MnO, and 7 to 25% below PBEsol+U's in four oxides.", "By symmetry, the optical modes are 16Ag + 17Bg, seen in Raman spectra alone; and 15Au + 15Bu, seen in infrared spectra alone.", "Only a few kinds of bond are examined in naming a mode's motion, so it may also stretch others.", "The lines are at their harmonic, transverse frequencies. Stability away from Γ wasn't calculated. Intensities are areas, averaged over directions and for a mole of the formula as it's written. A relative one has the largest as 100, and is null where symmetry forbids the line. Brackets give the direction of the field that is absorbed. Only the main shares of the kinetic energy are given.", "The remaining notes are on the crystal's structure and ground state.", "In our tests on five chlorides and bromides, the gap in r²SCAN with a U was up to 1.5 eV too narrow. We have tested no fluoride, whose gap may be several eV too narrow.", "r²SCAN+U+rVV10 can choose the wrong magnetic order, or give one to a crystal that really has none."], "caution": "The crystal's structure or ground state is in some doubt; see the notes after the results.", "structure": {"cell": {"a": 12.194, "b": 6.356, "c": 8.744, "beta": 132.51}, "sites": [["Co", "4e", 0, 0.0322, 0.25], ["B", "8f", 0.0896, 0.2585, 0.0351], ["F", "8f", 0.0599, 0.2053, 0.6436], ["F", "8f", 0.1064, 0.2345, 0.2125], ["F", "8f", 0.1303, 0.451, 0.0272], ["F", "8f", 0.1713, 0.0948, 0.0366]], "relaxed_in": "r²SCAN+U+rVV10 (U = 2.3 eV on Co)", "starting_structure": "a calculated one from the Alexandria database"}, "values": {"infrared_active_lines": 30, "strongest_line_cm-1": 954, "its_intensity_km_per_mol": 1310, "total_intensity_km_per_mol": 4207, "highest_polar_longitudinal_frequency_cm-1": 1337, "lines": [{"frequency_cm-1": 75, "symmetry": "Bg", "relative_intensity": null, "raman_active": true, "kinetic_energy": "F 51%, Co 45%"}, {"frequency_cm-1": 79, "symmetry": "Bu (⊥ b)", "relative_intensity": 0, "raman_active": false, "kinetic_energy": "F 68%, Co 24%", "motion": "shifts BF₄ groups"}, {"frequency_cm-1": 80, "symmetry": "Ag", "relative_intensity": null, "raman_active": true, "kinetic_energy": "F 76%, Co 21%", "motion": "turns BF₄ groups"}, {"frequency_cm-1": 89, "symmetry": "Au (∥ b)", "relative_intensity": 0, "raman_active": false, "kinetic_energy": "F 85%", "motion": "shifts BF₄ groups"}, {"frequency_cm-1": 91, "symmetry": "Bg", "relative_intensity": null, "raman_active": true, "kinetic_energy": "F 79%", "motion": "shifts BF₄ groups"}, {"frequency_cm-1": 91, "symmetry": "Ag", "relative_intensity": null, "raman_active": true, "kinetic_energy": "F 85%", "motion": "turns BF₄ groups"}, {"frequency_cm-1": 98, "symmetry": "Bg", "relative_intensity": null, "raman_active": true, "kinetic_energy": "F 78%, Co 18%", "motion": "turns BF₄ groups"}, {"frequency_cm-1": 112, "symmetry": "Bu (⊥ b)", "relative_intensity": 0, "raman_active": false, "kinetic_energy": "F 92%", "motion": "turns BF₄ groups"}, {"frequency_cm-1": 114, "symmetry": "Ag", "relative_intensity": null, "raman_active": true, "kinetic_energy": "F 79%", "motion": "shifts BF₄ groups"}, {"frequency_cm-1": 119, "symmetry": "Au (∥ b)", "relative_intensity": 0, "raman_active": false, "kinetic_energy": "F 95%", "motion": "turns BF₄ groups"}, {"frequency_cm-1": 131, "symmetry": "Bg", "relative_intensity": null, "raman_active": true, "kinetic_energy": "F 91%", "motion": "turns BF₄ groups"}, {"frequency_cm-1": 136, "symmetry": "Bg", "relative_intensity": null, "raman_active": true, "kinetic_energy": "F 75%", "motion": "shifts BF₄ groups"}, {"frequency_cm-1": 146, "symmetry": "Au (∥ b)", "relative_intensity": 0, "raman_active": false, "kinetic_energy": "F 89%", "motion": "turns BF₄ groups"}, {"frequency_cm-1": 150, "symmetry": "Bu (⊥ b)", "relative_intensity": 0, "raman_active": false, "kinetic_energy": "F 96%", "motion": "turns BF₄ groups"}, {"frequency_cm-1": 153, "symmetry": "Ag", "relative_intensity": null, "raman_active": true, "kinetic_energy": "F 88%", "motion": "shifts BF₄ groups"}, {"frequency_cm-1": 170, "symmetry": "Au (∥ b)", "relative_intensity": 0, "raman_active": false, "kinetic_energy": "F 90%", "motion": "shifts BF₄ groups"}, {"frequency_cm-1": 179, "symmetry": "Bg", "relative_intensity": null, "raman_active": true, "kinetic_energy": "F 85%", "motion": "shifts BF₄ groups"}, {"frequency_cm-1": 187, "symmetry": "Ag", "relative_intensity": null, "raman_active": true, "kinetic_energy": "F 94%", "motion": "turns BF₄ groups"}, {"frequency_cm-1": 200, "symmetry": "Bu (⊥ b)", "relative_intensity": 2, "raman_active": false, "kinetic_energy": "F 84%", "motion": "turns BF₄ groups"}, {"frequency_cm-1": 222, "symmetry": "Au (∥ b)", "relative_intensity": 0, "raman_active": false, "kinetic_energy": "F 95%", "motion": "turns BF₄ groups"}, {"frequency_cm-1": 225, "symmetry": "Ag", "relative_intensity": null, "raman_active": true, "kinetic_energy": "F 73%, Co 21%", "motion": "shifts BF₄ groups"}, {"frequency_cm-1": 244, "symmetry": "Bu (⊥ b)", "relative_intensity": 11, "raman_active": false, "kinetic_energy": "Co 52%, F 47%"}, {"frequency_cm-1": 246, "symmetry": "Ag", "relative_intensity": null, "raman_active": true, "kinetic_energy": "F 72%, Co 23%"}, {"frequency_cm-1": 259, "symmetry": "Bg", "relative_intensity": null, "raman_active": true, "kinetic_energy": "F 65%, Co 31%", "motion": "stretches Co–F"}, {"frequency_cm-1": 270, "symmetry": "Bu (⊥ b)", "relative_intensity": 1, "raman_active": false, "kinetic_energy": "F 54%, Co 40%", "motion": "stretches Co–F"}, {"frequency_cm-1": 289, "symmetry": "Au (∥ b)", "relative_intensity": 6, "raman_active": false, "kinetic_energy": "Co 51%, F 45%", "motion": "stretches Co–F"}, {"frequency_cm-1": 304, "symmetry": "Bg", "relative_intensity": null, "raman_active": true, "kinetic_energy": "Co 49%, F 48%", "motion": "stretches Co–F"}, {"frequency_cm-1": 328, "symmetry": "Ag", "relative_intensity": null, "raman_active": true, "kinetic_energy": "F 99%", "motion": "bends BF₄ groups"}, {"frequency_cm-1": 335, "symmetry": "Bg", "relative_intensity": null, "raman_active": true, "kinetic_energy": "F 95%", "motion": "bends BF₄ groups"}, {"frequency_cm-1": 340, "symmetry": "Au (∥ b)", "relative_intensity": 0, "raman_active": false, "kinetic_energy": "F 95%", "motion": "bends BF₄ groups"}, {"frequency_cm-1": 346, "symmetry": "Bu (⊥ b)", "relative_intensity": 0, "raman_active": false, "kinetic_energy": "F 97%", "motion": "bends BF₄ groups"}, {"frequency_cm-1": 422, "symmetry": "Bg", "relative_intensity": null, "raman_active": true, "kinetic_energy": "F 95%", "motion": "bends BF₄ groups"}, {"frequency_cm-1": 431, "symmetry": "Ag", "relative_intensity": null, "raman_active": true, "kinetic_energy": "F 93%", "motion": "bends BF₄ groups"}, {"frequency_cm-1": 438, "symmetry": "Bu (⊥ b)", "relative_intensity": 7, "raman_active": false, "kinetic_energy": "F 94%", "motion": "bends BF₄ groups"}, {"frequency_cm-1": 454, "symmetry": "Au (∥ b)", "relative_intensity": 0, "raman_active": false, "kinetic_energy": "F 99%", "motion": "bends BF₄ groups"}, {"frequency_cm-1": 493, "symmetry": "Au (∥ b)", "relative_intensity": 0, "raman_active": false, "kinetic_energy": "F 94%", "motion": "bends BF₄ groups"}, {"frequency_cm-1": 494, "symmetry": "Bu (⊥ b)", "relative_intensity": 0, "raman_active": false, "kinetic_energy": "F 90%", "motion": "bends BF₄ groups"}, {"frequency_cm-1": 499, "symmetry": "Bg", "relative_intensity": null, "raman_active": true, "kinetic_energy": "F 94%", "motion": "bends BF₄ groups"}, {"frequency_cm-1": 501, "symmetry": "Ag", "relative_intensity": null, "raman_active": true, "kinetic_energy": "F 95%", "motion": "bends BF₄ groups"}, {"frequency_cm-1": 502, "symmetry": "Bu (⊥ b)", "relative_intensity": 1, "raman_active": false, "kinetic_energy": "F 93%", "motion": "bends BF₄ groups"}, {"frequency_cm-1": 504, "symmetry": "Au (∥ b)", "relative_intensity": 0, "raman_active": false, "kinetic_energy": "F 91%", "motion": "bends BF₄ groups"}, {"frequency_cm-1": 514, "symmetry": "Ag", "relative_intensity": null, "raman_active": true, "kinetic_energy": "F 92%", "motion": "bends BF₄ groups"}, {"frequency_cm-1": 515, "symmetry": "Bg", "relative_intensity": null, "raman_active": true, "kinetic_energy": "F 91%", "motion": "bends BF₄ groups"}, {"frequency_cm-1": 571, "symmetry": "Au (∥ b)", "relative_intensity": 5, "raman_active": false, "kinetic_energy": "F 93%", "motion": "bends BF₄ groups"}, {"frequency_cm-1": 571, "symmetry": "Bu (⊥ b)", "relative_intensity": 2, "raman_active": false, "kinetic_energy": "F 92%", "motion": "bends BF₄ groups"}, {"frequency_cm-1": 572, "symmetry": "Bg", "relative_intensity": null, "raman_active": true, "kinetic_energy": "F 93%", "motion": "bends BF₄ groups"}, {"frequency_cm-1": 586, "symmetry": "Ag", "relative_intensity": null, "raman_active": true, "kinetic_energy": "F 95%", "motion": "bends BF₄ groups"}, {"frequency_cm-1": 754, "symmetry": "Bu (⊥ b)", "relative_intensity": 2, "raman_active": false, "kinetic_energy": "F 97%", "motion": "stretches B–F symmetrically"}, {"frequency_cm-1": 755, "symmetry": "Au (∥ b)", "relative_intensity": 5, "raman_active": false, "kinetic_energy": "F 97%", "motion": "stretches B–F symmetrically"}, {"frequency_cm-1": 756, "symmetry": "Bg", "relative_intensity": null, "raman_active": true, "kinetic_energy": "F 97%", "motion": "stretches B–F symmetrically"}, {"frequency_cm-1": 762, "symmetry": "Ag", "relative_intensity": null, "raman_active": true, "kinetic_energy": "F 98%", "motion": "stretches B–F symmetrically"}, {"frequency_cm-1": 912, "symmetry": "Ag", "relative_intensity": null, "raman_active": true, "kinetic_energy": "B 79%, F 21%", "motion": "stretches B–F antisymmetrically"}, {"frequency_cm-1": 925, "symmetry": "Bu (⊥ b)", "relative_intensity": 64, "raman_active": false, "kinetic_energy": "B 78%, F 22%", "motion": "stretches B–F antisymmetrically"}, {"frequency_cm-1": 944, "symmetry": "Au (∥ b)", "relative_intensity": 14, "raman_active": false, "kinetic_energy": "B 77%, F 23%", "motion": "stretches B–F antisymmetrically"}, {"frequency_cm-1": 948, "symmetry": "Bg", "relative_intensity": null, "raman_active": true, "kinetic_energy": "B 80%, F 20%", "motion": "stretches B–F antisymmetrically"}, {"frequency_cm-1": 954, "symmetry": "Bu (⊥ b)", "relative_intensity": 100, "raman_active": false, "kinetic_energy": "B 82%, F 18%", "motion": "stretches B–F antisymmetrically"}, {"frequency_cm-1": 967, "symmetry": "Ag", "relative_intensity": null, "raman_active": true, "kinetic_energy": "B 82%, F 17%", "motion": "stretches B–F antisymmetrically"}, {"frequency_cm-1": 970, "symmetry": "Bg", "relative_intensity": null, "raman_active": true, "kinetic_energy": "B 80%, F 20%", "motion": "stretches B–F antisymmetrically"}, {"frequency_cm-1": 1035, "symmetry": "Au (∥ b)", "relative_intensity": 0, "raman_active": false, "kinetic_energy": "B 81%, F 19%", "motion": "stretches B–F antisymmetrically"}, {"frequency_cm-1": 1243, "symmetry": "Bu (⊥ b)", "relative_intensity": 15, "raman_active": false, "kinetic_energy": "B 75%, F 25%", "motion": "stretches B–F antisymmetrically"}, {"frequency_cm-1": 1245, "symmetry": "Au (∥ b)", "relative_intensity": 79, "raman_active": false, "kinetic_energy": "B 75%, F 25%", "motion": "stretches B–F antisymmetrically"}, {"frequency_cm-1": 1248, "symmetry": "Ag", "relative_intensity": null, "raman_active": true, "kinetic_energy": "B 76%, F 24%", "motion": "stretches B–F antisymmetrically"}, {"frequency_cm-1": 1261, "symmetry": "Bg", "relative_intensity": null, "raman_active": true, "kinetic_energy": "B 76%, F 24%", "motion": "stretches B–F antisymmetrically"}]}, "ground_state": {"method": "r²SCAN+U+rVV10", "program": "dft", "energy_above_hull_meV_per_atom": 11, "magnetic_order": "ferromagnetic", "kind_of_order_is_decided_in_this_method": false}, "notes_on_the_results": {"notes": ["The Born charges, as means over directions and each element's atoms, are 2.13 for Co, 2.31 for B and −0.84 for F. A line's dipole needn't follow from the mean Born charges, since their principal values run from −1.65 to −0.44 for F.", "The remaining notes are on the crystal's structure and ground state.", "Started from a learned potential's guess instead, DFT relaxes the crystal into another form, with space group C2/c and 10.73 Å³ per atom, which is 33 meV per atom lower, and which the energy above the hull doesn't count.", "The magnetic order is undecided, since the lowest states are too close to rank with confidence.", "The gap depends on the order: in r²SCAN+U+rVV10 and on the same k-points, another state, with opposed spins and no net moment, has a gap that is 0.06 eV wider."]}, "run_times": {"this_property": ["r²SCAN+U+rVV10 finite-difference Γ-point phonons with their ground state (22 atoms, 45 k-points, spin-polarised): 70 min on 16 vCPUs (AMD EPYC).", "r²SCAN+U+rVV10 single point with Berry-phase polarisation, 34 runs (22 atoms, 4×4×4 k-mesh, spin-polarised): 10 to 27 s each on 16 vCPUs (AMD EPYC), summing to 12 min.", "HSE06 single point (22 atoms, 16 k-points, spin-polarised): 90 s on 16 vCPUs (AMD EPYC).", "HSE06 DFPT permittivity and Born charges with their ground state (22 atoms, 16 k-points, further k-points of its own for the field's response, spin-polarised): 5.1 min on 16 vCPUs (AMD EPYC).", "Together these used 24 vCPU-hours."]}}